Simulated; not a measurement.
{"material": "amorphous SiO₂/largely crystalline HfO₂ with an oxide layer of 50% B and 50% Ra", "family": "dipole layers between amorphous silica and largely crystalline hafnia", "design": {"dopant": "Ra", "codopant": "B", "share": 50}, "added_cations_1e14_per_cm2": {"B": 3.63, "Ra": 3.63}, "method": "Learned potentials made this structure. NEP89 quenched the two films, and PET-MAD relaxed them, and then, with every mass set to 25 u, melted the middle of the stack at 5000 K, held it at 3200 K for 4.5 ps, cooled it to 1400 K in 9 ps and then to 100 K, and relaxed it. r²SCAN at 500 eV (PAW, Γ point, dipole correction) then relaxed it for up to 12 steps, towards 0.12 eV/Å. Atoms tagged 0 stayed where the potentials put them, and those tagged 2 moved as one body. The undoped stacks' and crystalline oxides' values were calculated beforehand in the DFT code, with the same PAW files. A threshold shift is the vacuum step of a blank, which is the same stack with a layer of HfO₂, less this stack's.", "check_against_measurements": "This method missed its check: for six elements, differences between mean shifts were 0.32 V off, where 0.25 was allowed and predicting no change gives 0.44. That supports a large change's direction, and not its size. The other quantities are unchecked. No measured shift was compared for B. No measured shift was compared for Ra.", "limits": "There is no silicon channel, gate metal or fixed charge, and the layer was put at the interface by hand. The potentials have no explicit long-range electrostatics. PET-MAD's energies favour large dipoles more than r²SCAN's do, so it probably exaggerates differences between layers. The slab's free faces can set its gap. The melt's height is fixed by an assumed volume for each oxide, which the added thickness mostly repeats.", "note": "This is one small glass. Its step scatters from glass to glass by 0.6 to 1.2 V, depending on the layer, so only the mean of many is a prediction. A state's shares are as the DFT code divides it among the atoms, and another division would give other shares.", "zero_of_the_shifts": "The blank only adds HfO₂ to HfO₂, which should shift nothing, yet its vacuum step lies 0.26 ± 0.05 V from that of the stack with no layer, for an unknown cause. So the zero of these shifts is unsure by about that much, and those from the blank were mostly more negative than the measured ones.", "threshold_shift_of_all_cells_V": {"mean": -0.933, "standard_error": 0.08, "cells": 128, "mean_from_the_stack_with_no_layer": -0.669}, "r2SCAN": {"vacuum_step_hafnia_less_silica_eV": -0.585, "slab_gap_eV": 4.164, "highest_filled_state_shares": {"O": 0.91, "Si": 0.0, "Hf": 0.04, "Ra": 0.05, "B": 0.0}, "lowest_empty_state_shares": {"O": 0.52, "Si": 0.02, "Hf": 0.38, "Ra": 0.06, "B": 0.01}, "threshold_shift_V": -1.033, "largest_force_left_eV_per_angstrom": 0.093, "dopants": {"B": {"effective_coordination_number": 2.98, "oxygen_bond_angstrom": 1.369, "share_of_its_oxygens_on_Si": 0.33, "share_of_its_oxygens_on_Hf": 0.67}, "Ra": {"effective_coordination_number": 7.12, "oxygen_bond_angstrom": 2.873, "share_of_its_oxygens_on_Si": 0.25, "share_of_its_oxygens_on_Hf": 0.86}}, "Si_O_Si_bridges": 44, "oxygens_on_one_Si": 8, "O_O_bonds": 0}, "structure_from_the_learned_potentials": {"cell_angstrom": [10.5, 10.5, 29.0], "elements": "O O O O Si O Si O O O O O Si O O Si Si Si O Si Si O O O Si O Si O O Si O O O Si O O O O O Si Si O O Si O O O O O Si Si O O O O O O Si Si O Si O O O Si Si O O Si O O Si O O Hf Hf O O O O O O O O O Hf Hf O Hf O Hf Hf Hf Hf O O Hf O Hf O O O O O O O O Hf Hf O Hf Hf Hf O O O Hf O O O O O O Hf O Hf O O O O O O Hf Hf O O O Hf O O O O Hf Hf O O Ra O O B B B O O Ra O Ra O O Ra O B", "tags": "101100001101111010111001000011101101111100010001011101000000111001010010112112121122211212111222212212111212222211222221211211111212212111122212111111111111111111", "positions_angstrom": [[3.97, 8.083, 12.732], [8.443, 6.073, 7.781], [8.923, 3.388, 11.692], [5.37, 10.303, 11.882], [9.724, 2.888, 8.263], [2.887, 0.908, 7.967], [4.263, 3.494, 6.935], [10.034, 6.24, 5.771], [0.641, 9.117, 10.176], [4.53, 2.81, 12.638], [4.219, 4.968, 6.268], [10.029, 6.801, 9.978], [3.741, 1.728, 9.143], [4.595, 6.337, 10.597], [1.099, 5.695, 13.961], [7.697, 0.242, 5.792], [3.063, 2.259, 12.097], [8.454, 5.959, 6.148], [7.462, 1.266, 11.209], [4.821, 6.744, 12.134], [5.355, 4.078, 13.341], [3.634, 6.554, 8.13], [2.22, 6.694, 5.965], [2.413, 1.258, 13.186], [1.938, 1.7, 6.881], [7.77, 4.581, 5.558], [6.352, 8.117, 6.052], [4.83, 7.526, 5.908], [6.673, 4.428, 12.465], [6.204, 0.441, 10.617], [7.958, 5.377, 10.324], [3.028, 2.708, 6.179], [8.911, 8.822, 8.871], [9.118, 5.682, 9.207], [8.655, 2.882, 7.075], [9.364, 1.917, 9.547], [6.225, 7.606, 12.252], [4.532, 5.506, 13.14], [2.99, 1.707, 10.582], [8.998, 1.872, 11.144], [7.491, 9.409, 8.435], [9.236, 10.458, 5.349], [0.541, 7.594, 7.866], [0.734, 7.591, 10.735], [6.641, 9.567, 5.32], [3.904, 3.24, 8.527], [10.012, 4.357, 8.897], [6.722, 9.671, 9.807], [6.643, 8.289, 7.635], [3.27, 6.208, 9.665], [8.098, 4.739, 11.812], [5.844, 9.352, 14.276], [7.672, 0.173, 7.426], [0.438, 7.519, 12.346], [0.144, 10.117, 7.634], [0.609, 8.67, 5.465], [5.844, 3.1, 6.764], [0.024, 8.908, 8.714], [0.727, 7.261, 6.266], [7.322, 1.73, 5.24], [0.098, 5.943, 12.714], [2.572, 4.774, 10.034], [2.244, 7.255, 10.334], [1.306, 0.767, 5.708], [0.179, 10.134, 6.003], [5.429, 8.962, 12.792], [0.671, 2.4, 7.681], [9.02, 5.682, 12.819], [3.73, 6.478, 6.532], [7.495, 7.1, 5.506], [5.233, 1.218, 9.573], [7.357, 3.101, 6.146], [7.454, 5.576, 19.518], [4.349, 1.812, 20.05], [7.294, 7.135, 23.332], [0.877, 3.406, 19.44], [4.148, 8.999, 16.28], [8.442, 1.885, 23.76], [2.786, 4.855, 15.359], [8.768, 3.637, 21.947], [6.623, 2.932, 18.897], [4.87, 4.137, 17.457], [3.191, 5.382, 23.757], [0.794, 3.632, 21.754], [0.755, 8.885, 23.712], [6.092, 8.192, 16.033], [0.438, 1.329, 14.03], [8.443, 8.883, 23.76], [4.864, 3.755, 19.482], [6.042, 3.637, 21.747], [8.681, 0.314, 15.957], [1.189, 0.531, 17.686], [3.672, 8.699, 18.249], [7.294, 3.635, 23.333], [3.197, 8.889, 23.756], [6.001, 8.887, 23.701], [4.633, 8.887, 22.226], [7.324, 6.679, 15.582], [9.885, 8.886, 22.238], [3.196, 1.886, 23.756], [7.37, 9.444, 16.667], [3.513, 3.635, 21.939], [1.681, 0.578, 15.744], [2.003, 1.471, 19.48], [2.876, 6.908, 17.74], [3.518, 7.136, 21.947], [0.687, 5.183, 11.423], [4.633, 1.887, 22.226], [7.297, 0.134, 23.333], [0.752, 1.887, 23.714], [9.885, 1.886, 22.239], [2.047, 3.634, 23.337], [8.289, 3.836, 19.75], [5.54, 7.494, 17.83], [8.766, 7.138, 21.942], [5.996, 5.386, 23.704], [2.047, 7.135, 23.337], [6.044, 7.134, 21.745], [0.796, 7.138, 21.753], [4.819, 5.571, 20.141], [3.516, 0.138, 21.94], [10.054, 4.952, 19.998], [10.048, 1.235, 12.199], [2.051, 0.135, 23.338], [9.752, 10.49, 17.551], [6.302, 7.19, 19.689], [5.604, 3.635, 14.859], [0.98, 3.448, 14.712], [9.694, 2.245, 20.065], [0.749, 5.39, 23.705], [8.109, 4.429, 15.41], [8.439, 5.388, 23.756], [4.63, 5.385, 22.228], [2.915, 5.057, 17.365], [6.001, 1.888, 23.7], [4.74, 8.738, 19.99], [1.669, 9.144, 18.213], [6.758, 3.494, 16.68], [0.518, 2.48, 17.642], [8.769, 0.135, 21.947], [0.795, 0.134, 21.757], [6.044, 0.135, 21.747], [10.064, 3.848, 16.349], [9.881, 5.389, 22.232], [8.619, 3.758, 17.742], [7.859, 8.366, 19.603], [10.026, 7.285, 18.464], [7.003, 1.61, 16.362], [2.84, 3.964, 19.102], [3.337, 1.204, 19.312], [1.824, 4.492, 11.135], [1.685, 4.607, 14.628], [2.141, 3.589, 12.088], [9.65, 6.014, 15.977], [7.237, 0.249, 19.315], [3.67, 0.424, 18.218], [1.912, 8.325, 14.848], [9.537, 2.078, 15.337], [0.918, 4.858, 17.616], [4.329, 1.158, 15.319], [9.947, 10.148, 14.557], [8.351, 5.793, 15.606]]}, "structure_after_r2SCAN": {"cell_angstrom": [10.5, 10.5, 29.0], "elements": "O O O O Si O Si O O O O O Si O O Si Si Si O Si Si O O O Si O Si O O Si O O O Si O O O O O Si Si O O Si O O O O O Si Si O O O O O O Si Si O Si O O O Si Si O O Si O O Si O O Hf Hf O O O O O O O O O Hf Hf O Hf O Hf Hf Hf Hf O O Hf O Hf O O O O O O O O Hf Hf O Hf Hf Hf O O O Hf O O O O O O Hf O Hf O O O O O O Hf Hf O O O Hf O O O O Hf Hf O O Ra O O B B B O O Ra O Ra O O Ra O B", "tags": "101100001101111010111001000011101101111100010001011101000000111001010010112112121122211212111222212212111212222211222221211211111212212111122212111111111111111111", "positions_angstrom": [[3.946, 8.023, 12.713], [8.443, 6.073, 7.781], [8.902, 3.338, 11.674], [5.291, 10.238, 11.815], [9.724, 2.888, 8.263], [2.887, 0.908, 7.967], [4.263, 3.494, 6.935], [10.034, 6.24, 5.771], [0.621, 9.102, 10.181], [4.443, 2.738, 12.501], [4.219, 4.968, 6.268], [9.976, 6.813, 9.952], [3.707, 1.731, 9.144], [4.535, 6.267, 10.575], [1.04, 5.615, 13.909], [7.697, 0.242, 5.792], [2.94, 2.243, 12.045], [8.454, 5.959, 6.148], [7.367, 1.294, 11.172], [4.778, 6.689, 12.11], [5.258, 3.981, 13.242], [3.634, 6.554, 8.13], [2.22, 6.694, 5.965], [2.253, 1.266, 13.112], [1.938, 1.7, 6.881], [7.77, 4.581, 5.558], [6.352, 8.117, 6.052], [4.83, 7.526, 5.908], [6.599, 4.32, 12.387], [6.14, 0.421, 10.6], [7.92, 5.315, 10.294], [3.028, 2.708, 6.179], [8.91, 8.828, 8.856], [9.092, 5.665, 9.214], [8.655, 2.882, 7.075], [9.306, 1.907, 9.506], [6.191, 7.546, 12.175], [4.478, 5.432, 13.086], [2.883, 1.693, 10.526], [8.923, 1.83, 11.101], [7.491, 9.409, 8.435], [9.236, 10.458, 5.349], [0.541, 7.594, 7.866], [0.681, 7.572, 10.745], [6.641, 9.567, 5.32], [3.904, 3.24, 8.527], [10.012, 4.357, 8.897], [6.714, 9.673, 9.792], [6.643, 8.289, 7.635], [3.211, 6.191, 9.65], [8.036, 4.668, 11.786], [5.853, 9.336, 14.181], [7.672, 0.173, 7.426], [0.354, 7.478, 12.343], [0.144, 10.117, 7.634], [0.609, 8.67, 5.465], [5.844, 3.1, 6.764], [0.024, 8.908, 8.714], [0.727, 7.261, 6.266], [7.322, 1.73, 5.24], [0.017, 5.895, 12.685], [2.456, 4.771, 9.94], [2.198, 7.234, 10.347], [1.306, 0.767, 5.708], [0.179, 10.134, 6.003], [5.398, 8.899, 12.727], [0.671, 2.4, 7.681], [8.937, 5.635, 12.778], [3.73, 6.478, 6.532], [7.495, 7.1, 5.506], [5.178, 1.196, 9.554], [7.357, 3.101, 6.146], [7.063, 5.401, 19.386], [4.066, 1.713, 19.855], [6.941, 7.027, 23.144], [0.602, 3.317, 19.262], [3.993, 8.952, 16.09], [8.088, 1.778, 23.572], [2.594, 4.386, 15.2], [8.415, 3.529, 21.759], [6.363, 2.792, 18.728], [4.639, 4.049, 17.298], [2.838, 5.274, 23.57], [0.441, 3.525, 21.566], [0.402, 8.777, 23.525], [5.904, 8.071, 15.888], [0.243, 1.214, 13.983], [8.09, 8.776, 23.572], [4.613, 3.664, 19.311], [5.689, 3.53, 21.56], [8.422, 0.169, 15.822], [0.936, 0.434, 17.551], [3.421, 8.56, 17.997], [6.941, 3.528, 23.146], [2.844, 8.781, 23.569], [5.648, 8.779, 23.514], [4.28, 8.78, 22.039], [7.035, 6.53, 15.303], [9.532, 8.778, 22.05], [2.843, 1.778, 23.568], [7.205, 9.241, 16.597], [3.16, 3.528, 21.751], [1.445, 0.518, 15.622], [1.71, 1.368, 19.349], [2.648, 6.796, 17.28], [3.164, 7.028, 21.759], [0.601, 5.178, 11.364], [4.28, 1.78, 22.039], [6.944, 0.026, 23.146], [0.399, 1.779, 23.527], [9.532, 1.779, 22.051], [1.694, 3.526, 23.149], [8.01, 3.716, 19.558], [5.275, 7.351, 17.641], [8.413, 7.031, 21.754], [5.643, 5.278, 23.516], [1.694, 7.028, 23.15], [5.69, 7.026, 21.558], [0.442, 7.03, 21.565], [4.442, 5.478, 19.961], [3.163, 0.03, 21.752], [9.752, 4.849, 19.814], [9.943, 1.098, 12.092], [1.698, 0.027, 23.151], [9.511, 10.401, 17.409], [6.003, 7.082, 19.52], [5.44, 3.498, 14.745], [0.592, 3.367, 14.436], [9.404, 2.134, 19.879], [0.396, 5.282, 23.518], [7.883, 4.3, 15.239], [8.086, 5.28, 23.569], [4.277, 5.277, 22.041], [2.668, 4.903, 17.146], [5.648, 1.78, 23.513], [4.416, 8.608, 19.781], [1.405, 8.985, 17.88], [6.526, 3.358, 16.54], [0.273, 2.395, 17.462], [8.416, 0.028, 21.76], [0.442, 0.027, 21.57], [5.691, 0.027, 21.56], [9.802, 3.763, 16.171], [9.528, 5.281, 22.045], [8.371, 3.694, 17.571], [7.571, 8.211, 19.466], [9.773, 7.159, 18.361], [6.757, 1.464, 16.247], [2.575, 3.833, 18.894], [3.044, 1.101, 19.147], [1.738, 4.495, 11.067], [1.48, 4.396, 14.453], [2.086, 3.616, 12.023], [9.374, 5.95, 15.79], [6.921, 0.138, 19.14], [3.337, 0.303, 18.058], [1.509, 8.238, 14.951], [9.279, 1.942, 15.216], [0.662, 4.78, 17.426], [4.128, 1.008, 15.183], [9.725, 10.012, 14.456], [8.092, 5.679, 15.392]]}, "run_times": ["melt and quench of 2 cells with the learned potential PET-MAD, 64 runs (162 atoms): 3,363 to 5,382 s each on 4 vCPUs (AMD EPYC).", "r²SCAN relaxation, 128 runs (162 atoms): 277 to 1,927 s each on 16 vCPUs (AMD EPYC, Intel Xeon).", "HSE06 single point, 4 runs (162 atoms): 402 to 919 s each on 16 vCPUs (AMD EPYC, Intel Xeon)."]}